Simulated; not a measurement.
{"formula": "Ba4BiSn3O12", "space_group": "Im-3m", "property": "optical response and colour of a metal", "method": {"name": "r²SCAN", "program": "dft", "known_error": "In our tests on 21 metals, its reflectance near 633 nm missed the measured one by 4 percentage points in the median, but by 19 to 28 in copper, TiN and AuAl₂, and in an earlier test by 38 in VN."}, "notes": ["The spectrum is that of independent particles, without local fields or spin–orbit coupling. The free electrons' damping isn't calculated, but taken as 0.1 eV. The transitions between bands are smeared by 0.1 eV, and their lifetimes, which would smooth peaks and dips, are left out.", "A reflectance is a flat surface's at normal incidence, and the colour is that of its mirror reflection in daylight. They and ε are means over polarisations. The film is free-standing and has that mean ε, and the sunlight is AM1.5G. The sphere is far smaller than the wavelength, and a value for a range is a mean over photon energy.", "The lowest plasmon is taken as the first energy at which ε₁ rises through zero with an ε₂ under 2, or under 5 if that zero is sharp. The strongest peak of energy loss can lie far higher."], "caution": "The crystal's structure or ground state is in some doubt; see the notes after the results.", "values": {"unscreened_plasma_energy_of_free_electrons_eV": 1.92, "lowest_plasmon_eV": 0.86, "interband_onset_eV": 1.9, "width_of_clear_window_above_plasmon_eV": 1.04, "reflectance_percent": {"450 nm": 17, "550 nm": 13, "633 nm": 15, "650 nm": 15}, "permittivity_at_633_nm": {"ε1": 4.8, "ε2": 1.2}, "interband_ε2": {"0.5 eV": 0.0, "0.75 eV": 0.0, "1 eV": 0.0, "1.25 eV": 0.0, "1.5 eV": 0.0, "2 eV": 1.3, "3 eV": 3.3, "5 eV": 1.6}, "colour_CIELAB": {"L*": 43, "a*": 6, "b*": -7, "C*": 9}, "sunlight_absorbed_by_an_opaque_piece_percent": 83, "daylight_through_a_10_nm_film_percent": 86, "absorption_of_a_small_sphere_in_water_um2_per_um3": {"400 to 700 nm": 4.9, "700 to 1350 nm": 0.82}, "mean_interband_ε2_from_800_to_2500_nm": 0.0}, "structure": {"cell": {"a": 8.395}, "sites": [["Ba", "8c", 0.25, 0.25, 0.25], ["Bi", "2a", 0, 0, 0], ["Sn", "6b", 0, 0.5, 0.5], ["O", "12d", 0.25, 0, 0.5], ["O", "12e", 0.2578, 0, 0]], "relaxed_in": "r²SCAN", "starting_structure": "a calculated one from the Alexandria database"}, "ground_state": {"method": "r²SCAN", "program": "dft", "energy_above_hull_meV_per_atom": 27, "magnetic_order": "none"}, "notes_on_the_results": {"notes": ["With the transitions between bands, the lowest plasmon lies at 0.86 eV, where the mean ε₁ rises through zero and ε₂, with the free electrons' part, is 0.57.", "Up to 8 eV, the mean ε₂ of the transitions between bands has local peaks of 1.4 at 2.1 eV, 3.5 at 3.1 eV and 4.8 at 7.8 eV. It first reaches 1 at 1.90 eV. It stays under 1 from the plasmon up to 1.90 eV, which is a clear window of 1.04 eV.", "Between 0.5 and 5 eV, a small sphere of it in water absorbs with its most prominent peak at 0.66 eV, where its cross-section for each volume is 56 μm² per μm³ and ε is −3.4 + 1.3i. The sphere's plasmon needs ε₁ near −3.5 and a small ε₂.", "The remaining notes are on the crystal's structure and ground state.", "The ground state's Fermi level lies about 0.8 eV below a gap of about 2.0 eV, with 1 hole between them for every 20 atoms.", "By the formula's charges, its Bi has a partly filled s shell, so in the real crystal those ions may split into two valences and open a gap. In our tests BaBiO₃, SrBiO₃ and BiO₂ were metals with one Bi site, but had gaps in lower forms with two."]}, "run_times": {"this_property": ["r²SCAN single point with independent-particle optics (20 atoms, 6×6×6 k-mesh, 195 bands, k·p interpolation between the k-points): 87 s on 4 vCPUs (AMD EPYC)."]}}